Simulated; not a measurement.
{"material": "amorphous Al₀.₆Y₀.₄O₁.₅ on 4H-SiC", "family": "amorphous insulators on GaN and silicon carbide", "design": {"channel": "4H-SiC", "host": "Al", "guest": "Y", "share": 0.4, "nitrogen": 0}, "what": "one cell of amorphous Al₀.₆Y₀.₄O₁.₅", "formula": "Al26Y18O66", "method": "Quenched from the melt with the learned potential PET-MAD, which also gave the vibrations, and relaxed with its cell in r²SCAN (our DFT code). The gap with vibrations is from one snapshot, so its difference from the gap at rest is noisy. A gap is at Γ. It passes over one filled level for every 20 anions, and up to as many empty ones that are spread over fewer than ten atoms. The optical permittivity is from r²SCAN in VASP.", "check_against_measurements": {"summary": "Barriers for holes were compared with 18 photoemission values from three groups, mostly of simple oxides on GaN. A change of insulator within one group's values was 0.63 eV off, against 1.03 eV for predicting no change, but among the metal oxides alone it was hardly better than predicting no change. Barriers for electrons failed the same check (1.6 eV off, no better than no change), and oxynitrides, the interface's own dipole and the other properties are unchecked.", "properties": {"barrier for holes": {"bar": "missed, with an error in a change of 0.63 eV, where 0.5 was allowed and predicting no change gives 1.03", "least_change_taken_as_resolved": "0.65 eV"}}, "failed": {"barrier for electrons": "an error in a change of 1.63 eV, against a bar of 0.50 and 1.60 for predicting no change"}}, "known_limit": "Against 12 measured cases on GaN and SiC, ten of this method's conduction edges were within about 0.8 eV, as often high as low. MgO's was about 3 eV too low, and that of an oxide of Al and Ti 1.5 eV too high. So a change in the barrier for electrons between insulators was no better than predicting none.", "caveats": ["By our own rule, a cell is partly crystallised if its cations' strongest Bragg peak is over half a perfect crystal's. Glassy ones have 0.15 to 0.4 of it, and some lie between.", "The hybrid's gaps of these glasses can miss those of real films by about 2 eV either way. Silica's is 9.9 eV against a measured 8.9 (Afanas'ev and Stesmans, 2000), and MgO's barriers on GaN are 2.3 eV for holes and 0.1 for electrons, against a measured 1.2 and 2.8 (Supardan and colleagues, 2019)."], "quench_ps": 13.8, "partly_crystallised": false, "density_g_cm3": 3.775, "optical_permittivity_zz": 3.09, "gap_ev": {"r2scan": 4.247, "hse06": 5.28, "dielectric_dependent_pbe0": 6.718, "dielectric_dependent_pbe0_with_vibrations": 6.504}, "cations": {"Al": {"anions_around": 4.038, "median_bond_angstrom": 1.763}, "Y": {"anions_around": 6.167, "median_bond_angstrom": 2.292}}, "largest_force_left_ev_angstrom": 0.062, "structure_from_learned_potential": {"lattice_angstrom": [[11.363, 0.0, 0.0], [0.0, 11.363, 0.0], [0.0, 0.0, 11.363]], "sites_fractional": [["O", 0.7525, 0.1115, 0.2846], ["Al", 0.6975, 0.3602, 0.409], ["O", 0.5986, 0.561, 0.7443], ["O", 0.7031, 0.412, 0.8883], ["Al", 0.0932, 0.79, 0.0108], ["O", 0.8708, 0.5828, 0.8719], ["Al", 0.8305, 0.7227, 0.5005], ["O", 0.0857, 0.2411, 0.5592], ["O", 0.398, 0.4172, 0.6371], ["Al", 0.3242, 0.9181, 0.4784], ["O", 0.2453, 0.0517, 0.4708], ["Y", 0.9558, 0.7458, 0.229], ["O", 0.7786, 0.2674, 0.4984], ["Y", 0.3045, 0.2791, 0.0295], ["O", 0.1443, 0.7802, 0.1558], ["O", 0.9689, 0.8038, 0.8005], ["O", 0.8487, 0.2177, 0.7922], ["Y", 0.3637, 0.0151, 0.2099], ["Al", 0.2747, 0.5829, 0.9689], ["O", 0.2261, 0.4126, 0.426], ["O", 0.1829, 0.0814, 0.1904], ["Al", 0.0603, 0.1125, 0.2937], ["Al", 0.591, 0.3275, 0.9511], ["O", 0.4442, 0.3389, 0.9044], ["Y", 0.247, 0.5063, 0.2361], ["O", 0.6563, 0.1878, 0.9371], ["O", 0.7359, 0.9831, 0.0826], ["O", 0.3519, 0.6179, 0.0992], ["Al", 0.8711, 0.6921, 0.7657], ["Al", 0.7078, 0.1585, 0.7922], ["O", 0.9403, 0.4101, 0.6858], ["O", 0.9477, 0.0748, 0.4206], ["Y", 0.5605, 0.6397, 0.4468], ["O", 0.5109, 0.804, 0.7974], ["O", 0.2113, 0.4496, 0.0274], ["Y", 0.5567, 0.0262, 0.9702], ["O", 0.4628, 0.1605, 0.1051], ["Y", 0.096, 0.8223, 0.6568], ["O", 0.3268, 0.8681, 0.327], ["Al", 0.9854, 0.5245, 0.5971], ["O", 0.1737, 0.1595, 0.9649], ["Al", 0.4482, 0.5341, 0.7188], ["Al", 0.1753, 0.1184, 0.5885], ["O", 0.971, 0.0575, 0.1777], ["O", 0.8252, 0.2493, 0.0945], ["O", 0.7958, 0.4097, 0.2971], ["O", 0.3665, 0.3431, 0.2155], ["Y", 0.5118, 0.7115, 0.1178], ["Al", 0.6145, 0.6927, 0.8257], ["O", 0.9367, 0.7809, 0.0425], ["O", 0.1044, 0.6135, 0.6279], ["O", 0.6849, 0.7623, 0.5295], ["O", 0.5742, 0.3038, 0.3345], ["Al", 0.7485, 0.5423, 0.955], ["Y", 0.4282, 0.2363, 0.7243], ["O", 0.6354, 0.6497, 0.9738], ["O", 0.5076, 0.042, 0.3288], ["O", 0.4082, 0.5491, 0.3814], ["O", 0.8173, 0.5022, 0.0841], ["O", 0.1392, 0.6558, 0.9487], ["O", 0.8308, 0.8655, 0.3275], ["O", 0.7005, 0.0052, 0.8034], ["Y", 0.6326, 0.8982, 0.6511], ["Al", 0.943, 0.922, 0.4183], ["O", 0.4887, 0.9005, 0.1046], ["O", 0.4222, 0.0751, 0.8468], ["Al", 0.5274, 0.0725, 0.4776], ["Al", 0.0936, 0.334, 0.4382], ["Al", 0.8249, 0.0987, 0.1477], ["O", 0.0666, 0.8723, 0.3463], ["O", 0.0186, 0.5347, 0.2073], ["O", 0.3637, 0.6046, 0.8377], ["O", 0.6242, 0.2545, 0.7096], ["O", 0.4649, 0.9423, 0.5476], ["O", 0.1849, 0.651, 0.3453], ["Al", 0.8806, 0.2363, 0.9481], ["Y", 0.7394, 0.4061, 0.682], ["Al", 0.7958, 0.1289, 0.4338], ["Y", 0.0365, 0.2619, 0.7491], ["O", 0.2445, 0.801, 0.5347], ["O", 0.9928, 0.339, 0.9294], ["O", 0.4171, 0.6604, 0.6247], ["Y", 0.0101, 0.5106, 0.0077], ["O", 0.7398, 0.7725, 0.7854], ["O", 0.9922, 0.4538, 0.4565], ["O", 0.9257, 0.838, 0.5453], ["O", 0.8691, 0.6375, 0.3759], ["O", 0.4566, 0.1947, 0.5343], ["Al", 0.923, 0.5006, 0.3258], ["Al", 0.0807, 0.0669, 0.0561], ["Al", 0.3729, 0.7469, 0.7527], ["Y", 0.8618, 0.9152, 0.9196], ["O", 0.9358, 0.0905, 0.9666], ["O", 0.6822, 0.0393, 0.5065], ["O", 0.1149, 0.937, 0.973], ["O", 0.2401, 0.1892, 0.7164], ["O", 0.8625, 0.6222, 0.6228], ["O", 0.6443, 0.4715, 0.5014], ["Al", 0.7595, 0.3775, 0.1502], ["Al", 0.1933, 0.7965, 0.3011], ["O", 0.1016, 0.0175, 0.6823], ["O", 0.6081, 0.3625, 0.1064], ["Al", 0.5084, 0.2809, 0.1978], ["Y", 0.6584, 0.9287, 0.268], ["Y", 0.2571, 0.6041, 0.5126], ["Y", 0.4135, 0.3602, 0.4437], ["O", 0.2559, 0.8358, 0.7794], ["Y", 0.2357, 0.0218, 0.8343], ["O", 0.0651, 0.263, 0.3087], ["O", 0.5964, 0.7358, 0.2808]]}, "structure_after_r2scan": {"lattice_angstrom": [[11.236, 0.108, 0.172], [0.108, 11.587, -0.201], [0.172, -0.201, 11.352]], "sites_fractional": [["O", 0.7472, 0.1143, 0.2863], ["Al", 0.6966, 0.358, 0.4027], ["O", 0.6009, 0.5659, 0.7396], ["O", 0.6976, 0.4166, 0.8811], ["Al", 0.0939, 0.7878, 0.0135], ["O", 0.875, 0.5846, 0.8729], ["Al", 0.8258, 0.7223, 0.5102], ["O", 0.0967, 0.2404, 0.5485], ["O", 0.4034, 0.4155, 0.6448], ["Al", 0.3304, 0.9126, 0.4751], ["O", 0.2575, 0.0474, 0.4687], ["Y", 0.9533, 0.7432, 0.2306], ["O", 0.775, 0.2698, 0.4939], ["Y", 0.3039, 0.2782, 0.0304], ["O", 0.1414, 0.7768, 0.1585], ["O", 0.9731, 0.8031, 0.801], ["O", 0.8596, 0.2084, 0.7995], ["Y", 0.3626, 0.0176, 0.2188], ["Al", 0.2768, 0.5814, 0.9709], ["O", 0.2261, 0.4151, 0.4251], ["O", 0.1766, 0.0649, 0.2075], ["Al", 0.0494, 0.1135, 0.2987], ["Al", 0.5916, 0.3312, 0.9481], ["O", 0.4432, 0.3379, 0.9069], ["Y", 0.2526, 0.5079, 0.2336], ["O", 0.651, 0.1909, 0.937], ["O", 0.7351, 0.9915, 0.0787], ["O", 0.3533, 0.6176, 0.0996], ["Al", 0.8749, 0.6928, 0.7713], ["Al", 0.7143, 0.1588, 0.7954], ["O", 0.9326, 0.4129, 0.6782], ["O", 0.9422, 0.0724, 0.423], ["Y", 0.5681, 0.6377, 0.4343], ["O", 0.5085, 0.8042, 0.7978], ["O", 0.2141, 0.4515, 0.0277], ["Y", 0.5546, 0.0324, 0.9697], ["O", 0.4612, 0.1587, 0.1105], ["Y", 0.0934, 0.8298, 0.6506], ["O", 0.3306, 0.8618, 0.3213], ["Al", 0.9815, 0.5267, 0.5946], ["O", 0.1841, 0.1465, 0.9857], ["Al", 0.4499, 0.5388, 0.7162], ["Al", 0.1837, 0.1187, 0.5859], ["O", 0.9659, 0.0591, 0.1801], ["O", 0.8298, 0.2471, 0.0905], ["O", 0.794, 0.4118, 0.2919], ["O", 0.3642, 0.3451, 0.2111], ["Y", 0.5067, 0.7193, 0.1156], ["Al", 0.6149, 0.6956, 0.8247], ["O", 0.9351, 0.7881, 0.0465], ["O", 0.0993, 0.6156, 0.6248], ["O", 0.676, 0.7584, 0.5349], ["O", 0.5716, 0.3036, 0.3316], ["Al", 0.7479, 0.5419, 0.9509], ["Y", 0.4291, 0.2374, 0.7274], ["O", 0.6337, 0.651, 0.9714], ["O", 0.5081, 0.0365, 0.3346], ["O", 0.4125, 0.5464, 0.3823], ["O", 0.8158, 0.4969, 0.0765], ["O", 0.1387, 0.6517, 0.9514], ["O", 0.8272, 0.8693, 0.324], ["O", 0.7043, 0.0078, 0.8043], ["Y", 0.6314, 0.9006, 0.6551], ["Al", 0.9337, 0.9211, 0.4215], ["O", 0.4933, 0.9061, 0.105], ["O", 0.4209, 0.0769, 0.8435], ["Al", 0.5249, 0.0703, 0.4831], ["Al", 0.0944, 0.3357, 0.4326], ["Al", 0.8214, 0.1027, 0.1481], ["O", 0.0619, 0.8615, 0.358], ["O", 0.0134, 0.5376, 0.2056], ["O", 0.365, 0.6093, 0.8397], ["O", 0.6299, 0.25, 0.7116], ["O", 0.4658, 0.9426, 0.5508], ["O", 0.1874, 0.6512, 0.3433], ["Al", 0.9051, 0.2254, 0.9505], ["Y", 0.7291, 0.4061, 0.6739], ["Al", 0.7887, 0.129, 0.4351], ["Y", 0.0338, 0.2706, 0.7356], ["O", 0.2472, 0.8007, 0.5288], ["O", 0.0075, 0.334, 0.9254], ["O", 0.4132, 0.658, 0.6254], ["Y", 0.0126, 0.5079, 0.0062], ["O", 0.7415, 0.7752, 0.7919], ["O", 0.989, 0.4552, 0.4523], ["O", 0.9105, 0.844, 0.55], ["O", 0.8595, 0.6384, 0.3799], ["O", 0.4546, 0.1967, 0.536], ["Al", 0.9184, 0.5033, 0.3256], ["Al", 0.0872, 0.0546, 0.067], ["Al", 0.3704, 0.7473, 0.7546], ["Y", 0.8611, 0.917, 0.9212], ["O", 0.9504, 0.0813, 0.9669], ["O", 0.681, 0.042, 0.512], ["O", 0.1298, 0.9285, 0.9795], ["O", 0.2367, 0.1921, 0.7192], ["O", 0.8604, 0.626, 0.6263], ["O", 0.6401, 0.4691, 0.4982], ["Al", 0.7604, 0.3773, 0.1441], ["Al", 0.1935, 0.7939, 0.3019], ["O", 0.1057, 0.02, 0.6752], ["O", 0.6081, 0.3626, 0.105], ["Al", 0.5077, 0.2825, 0.195], ["Y", 0.6573, 0.9292, 0.2589], ["Y", 0.2572, 0.6084, 0.5093], ["Y", 0.4151, 0.3634, 0.4508], ["O", 0.2518, 0.8391, 0.7729], ["Y", 0.2337, 0.0234, 0.8332], ["O", 0.0583, 0.2616, 0.3064], ["O", 0.5977, 0.7381, 0.2736]]}, "run_times": ["r²SCAN and HSE06 on the channel's crystal in our DFT code (8 atoms): 8 s on 16 vCPUs (Intel Xeon).", "melt, quench and vibrations of the glass with PET-MAD, 6 runs (110 atoms): 780 to 2,327 s each on 4 vCPUs (AMD EPYC, Intel Xeon).", "r²SCAN relaxation of the glass in our DFT code, 6 runs (110 atoms): 88 to 298 s each on 16 vCPUs (AMD EPYC, Intel Xeon).", "levels of the glass in our DFT code, once with HSE06 and twice with dielectric-dependent PBE0, 6 runs (110 atoms): 151 to 569 s each on 16 vCPUs (AMD EPYC).", "melt and quench of the insulator on the channel with PET-MAD, 10 runs (285 atoms): 1,357 to 2,063 s each on 16 vCPUs (AMD EPYC, Intel Xeon).", "r²SCAN relaxation of the stack in our DFT code, 10 runs (381 atoms): 159 to 447 s each on 16 vCPUs (AMD EPYC, Intel Xeon)."]}